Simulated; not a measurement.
{"formula": "KPdU2S4", "space_group": "Cmcm", "property": "magnetic ground state among collinear orders", "method": {"name": "r²SCAN", "program": "dft", "known_error": "On compounds of Ce, Yb and the actinides in our tests, it told rightly whether a magnet has a net moment or is an antiferromagnet in 29 of 41, and gave moments to 30 of 43 that have no magnetic order. Its competing phases and elements may have used any of our builds. Put on one zero, their energies agreed within 0.13 meV per atom in nine of ten, but about one magnetic run in fifty ended in another state."}, "notes": ["The moments are spins alone, and a site's is that within a sphere whose radius is about 0.4 of its atom's shortest bond.", "A label such as S1 counts that element's sites, in the structure's order.", "The values with spin–orbit coupling rest on a further run, with no atom moved and the spins started along c. All the others leave it out. A small change in an actinide's spin doesn't show that the coupling matters little.", "The polarisation is averaged over about 0.1 eV.", "A partly filled 5f shell has several states in r²SCAN, and a calculation can end in one that is up to 0.1 eV per atom above the lowest, with another gap and another ranking of the magnetic orders. In our tests, r²SCAN's volumes for metals with moments on uranium ran from 4% too small to 7% too large.", "The moments on uranium are the spins alone, without the orbital moment, which opposes the spin and is usually as large or larger. The real moments on uranium, and their order, may be quite different, and in many such metals they vanish.", "r²SCAN can give a metal moments that are too large, or that the real one lacks, and can choose the wrong order."], "caution": "Some of these results are doubtful; see the notes after them.", "structure": {"cell": {"a": 4.032, "b": 13.593, "c": 13.902}, "sites": [["K", "4c", 0, 0.1126, 0.25], ["Pd", "4c", 0, 0.8388, 0.25], ["U", "8f", 0, 0.3665, 0.0674], ["S", "4a", 0, 0, 0], ["S", "4c", 0, 0.4397, 0.25], ["S", "8f", 0, 0.266, 0.6067]], "relaxed_in": "r²SCAN", "starting_structure": "a calculated one from the Alexandria database"}, "values": {"magnetic_order": "ferromagnetic", "kind_of_order_is_decided_in_this_method": true, "net_moment_μB_per_formula_unit": 5.0, "magnetisation_T": 0.31, "site_moments_μB": {"Pd": -0.1, "U": 2.27, "S1": -0.06, "S2": -0.07, "S3": -0.05}, "spin_polarisation_at_fermi_level_percent": 100, "whole_band_gap_of_the_insulating_spin_eV": 0.77, "with_spin_orbit": {"sizes_of_spin_moments_μB": {"U": 2.12}, "net_spin_moment_μB_per_formula_unit": 4.77}, "without_it_on_the_same_k_points": {"sizes_of_spin_moments_μB": {"U": 2.27}, "net_spin_moment_μB_per_formula_unit": 5.0}, "list_of_orders": [{"order": "parallel spins", "energy_meV_per_magnetic_atom": 0}, {"order": "spins opposed in all of the U–U pairs at 4.03 Å, none at 4.08 Å, none at 5.08 Å and all at 5.74 Å", "energy_meV_per_magnetic_atom": 23}, {"order": "spins opposed in none of the U–U pairs at 4.03 Å, all at 4.08 Å, none at 5.08 Å and all at 5.74 Å", "energy_meV_per_magnetic_atom": 24}, {"order": "spins opposed in all of the U–U pairs at 4.03 Å, all at 4.08 Å, none at 5.08 Å and none at 5.74 Å", "energy_meV_per_magnetic_atom": 27}]}, "ground_state": {"method": "r²SCAN", "program": "dft", "energy_above_hull_meV_per_atom": 15}, "notes_on_the_results": {"notes": ["By their coarse meshes of k-points, the list's energies can be several meV off.", "The pairs that S bridges at over 140° are U–S–U at 5.74 Å (180°).", "This is the lowest state found from 14 collinear starts. The list's distances and energies, per U, are from rougher runs with fewer k-points, on the structure relaxed from parallel spins. With the two compared states relaxed and with the full k-points, the best other state lies 14.2 meV per U higher. The list leaves out further states, from +27 up.", "It is a half-metal, with its gap in the minority spin. DFT can miss strong correlation in the 5f bands of uranium, so the real states at the Fermi level may be quite different."]}}